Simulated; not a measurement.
{"formula": "Pd3AuTe6", "space_group": "R3", "property": "plasma frequency and Fermi velocity", "method": {"name": "r²SCAN+rVV10", "program": "The DFT code and BoltzTraP2 26.3.1", "known_error": "In our tests on 28 metals, its plasma frequencies missed the measured ones by 13% in the median and were mostly too high, most of all in the magnets Fe and FeSn, at 1.7 and 2.6 times the measured."}, "notes": ["BoltzTraP2 interpolated the bands from 1150 irreducible k-points. The sums over the Fermi surface are at 300 K, without spin–orbit coupling. The plasma frequency is Drude's, unscreened. All electrons are taken to have one mean free path λ, which isn't calculated. Correlations that make electrons heavier are left out."], "structure": {"cell": {"a": 7.006, "c": 17.835}, "sites": [["Pd", "3a", 0, 0, 0], ["Pd", "3a", 0, 0, 0.1984], ["Pd", "3a", 0, 0, 0.5047], ["Au", "3a", 0, 0, 0.7055], ["Te", "9b", 0.014, 0.3058, 0.1015], ["Te", "9b", 0.0238, 0.668, 0.2665]], "relaxed_in": "r²SCAN+rVV10", "starting_structure": "a calculated one from the Alexandria database"}, "values": {"plasma_frequency_eV": 3.57, "rms_fermi_velocity_1e5_m_per_s": 4.98, "resistivity_times_mean_free_path_1e-16_ohm_m2": 20.7, "lowest_plasma_frequency_eV": 3.42, "highest_plasma_frequency_eV": 3.64, "resistivity_times_mean_free_path_along_best_axis_1e-16_ohm_m2": 19.8, "resistivity_times_mean_free_path_along_worst_axis_1e-16_ohm_m2": 22.7}, "ground_state": {"method": "r²SCAN+rVV10", "program": "dft", "energy_above_hull_meV_per_atom": 106, "magnetic_order": "none"}, "notes_on_the_results": {"notes": ["The plasma frequency is 3.64 eV in the ab plane and 3.42 along c, with a root mean square of 3.57. On their own k-mesh, these sums have 0.50 states per eV and atom at the Fermi level.", "The resistivity times λ is 19.8 × 10⁻¹⁶ Ω m² in the ab plane and 22.7 along c, with a harmonic mean of 20.7."]}, "run_times": {"this_property": ["r²SCAN+rVV10 single point with band energies, 7 runs (10 atoms, 6×6×6 k-mesh): from 10 s (bands at 56 k-points) to 2.9 min (bands at 1,150 k-points) on 16 vCPUs, summing to 6.9 min.", "BoltzTraP2, band interpolation and Boltzmann transport, 4 runs (10 atoms, 6 bands): from 3 s (56 irreducible k-points) to 9 s (1,150 irreducible k-points) on 4 vCPUs (AMD EPYC), summing to 21 s.", "Together these used 1.9 vCPU-hours."]}}